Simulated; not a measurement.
{"formula": "BaCa2MnCl8", "space_group": "P2/m", "property": "magnetic ground state among collinear orders", "method": {"name": "r²SCAN+U+rVV10 (U = 1.7 eV on Mn)", "program": "dft", "known_error": "On oxides and halides with a U in our tests, it told rightly whether a magnet has a net moment or is an antiferromagnet in 158 of 184, missed measured ordered moments by 0.3 μB on average, and gave an order to 10 of 11 that really have none. Its competing phases and elements may have used any of our builds. Put on one zero, their energies agreed within 0.13 meV per atom in nine of ten, but about one magnetic run in fifty ended in another state."}, "notes": ["The moments are spins alone, and a site's is that within a sphere whose radius is about 0.4 of its atom's shortest bond.", "In our tests on five chlorides and bromides, the gap in r²SCAN with a U was up to 1.5 eV too narrow."], "caution": "Some of these results are doubtful; see the notes after them.", "structure": {"cell": {"a": 6.24, "b": 8.432, "c": 6.401, "beta": 90.92}, "sites": [["Ba", "1a", 0, 0, 0], ["Ca", "2l", 0.5, 0.2647, 0.5], ["Mn", "1b", 0, 0.5, 0], ["Cl", "2m", 0.2686, 0, 0.6163], ["Cl", "2n", 0.2496, 0.5, 0.6692], ["Cl", "4o", 0.2424, 0.2886, 0.1539]], "relaxed_in": "r²SCAN+U+rVV10 (U = 1.7 eV on Mn)", "starting_structure": "a calculated one from the Alexandria database"}, "values": {"magnetic_order": "ferromagnetic", "kind_of_order_is_decided_in_this_method": false, "net_moment_μB_per_formula_unit": 5.0, "magnetisation_T": 0.17, "site_moments_μB": {"Mn": 4.51}, "list_of_orders": [{"order": "spins opposed in all of the Mn–Mn pairs at 6.24 Å, none at 6.40 Å and all at 8.43 Å", "energy_meV_per_magnetic_atom": -0.3}, {"order": "spins opposed in all of the Mn–Mn pairs at 6.24 Å, none at 6.40 Å and none at 8.43 Å", "energy_meV_per_magnetic_atom": -0.3}, {"order": "spins opposed in none of the Mn–Mn pairs at 6.24 Å, all at 6.40 Å and all at 8.43 Å", "energy_meV_per_magnetic_atom": -0.2}, {"order": "spins opposed in none of the Mn–Mn pairs at 6.24 Å, all at 6.40 Å and none at 8.43 Å", "energy_meV_per_magnetic_atom": -0.2}, {"order": "parallel spins", "energy_meV_per_magnetic_atom": 0}]}, "ground_state": {"method": "r²SCAN+U+rVV10", "program": "dft", "energy_above_hull_meV_per_atom": 68}, "notes_on_the_results": {"notes": ["By their coarse meshes of k-points, the list's energies can be several meV off.", "The lowest orders that were compared lie within 1 meV per magnetic atom of each other, so in this method the crystal would order only below about 10 K, if at all, unless other pairs of spins couple more strongly.", "The magnetic order is undecided, since the lowest states are too close to rank with confidence. One of them has opposed spins and no net moment, and the values are for another.", "No state is clearly lower than this one, of those found from eight collinear starts. The list's distances and energies, per Mn, are from rougher runs with fewer k-points, on the structure relaxed from parallel spins. With the full k-points, and relaxed only where that promised a gain, the best other state lies 0.3 meV per Mn lower. That is so slight that parallel spins are shown by convention. The gap depends on the order: in r²SCAN+U+rVV10 and on the same k-points, another state, with opposed spins and no net moment, has a gap that is 0.15 eV wider. The list leaves out further states, from −0.1 up."]}}